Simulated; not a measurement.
{"material": "AuPb₃ on β-Ga₂O₃(100)", "family": "contacts to zinc oxide and gallium oxide", "design": {"semiconductor": "beta-Ga2O3", "face": "(100)", "contact": "AuPb3"}, "name": "AuPb₃ on β-Ga₂O₃(100)", "semiconductor": "beta-Ga2O3", "semiconductor_face": "(100)", "contact": "AuPb3", "contact_structure": "relaxed from COD 1510273", "contact_space_group": "I-42m", "spin": "none, so any magnetic order is left out", "terminating_element": null, "segregated_element": null, "method": "Periodic cells of alternating semiconductor and contact, each with two interfaces and its own orientation of the contact, which takes the strain. The learned potential PET-MAD chose each cell's endings and arrangement. The DFT code then relaxed all but the semiconductor's middle in r²SCAN (PAW, 480 eV). A barrier joins r²SCAN's Fermi level to the bulk's HSE06 band edges through the electrostatic potential in that middle. It and the interface energy are means of the cell's two interfaces. The interface energy is against the bulk semiconductor and the strained contact, whose strain energy is the learned potential's, at the chemical potentials given, which are in the middle of any range that is left free, and against the pure element for any added atoms. That with no reservoir has each cell at the potentials that favour it least, of those that the two crystals allow. A relaxation has settled once its forces are under 0.12 eV/Å and the next step promises under 0.03 eV, or once they are under 0.35 eV/Å and two steps have gained under 0.03 eV.", "check_against_measurements": {"summary": "This method failed its comparison with measurements on such contacts. Against published electron barriers of 28 contacts on ZnO and β-Ga₂O₃, it was 0.57 eV off (root mean square), and 0.28 eV too low on average. The difference between two contacts was 0.75 eV off, which is worse than the 0.25 eV of predicting none, as it makes barriers vary with the metal far more than measured ones do. Compounds and interface energies are unchecked. That comparison came before the search was made to favour stoichiometric faces, and a rerun of most of its cases was still worse than predicting none. The calculated gaps of ZnO and β-Ga₂O₃ are only 2.50 and 4.19 eV, against a measured 3.35 (as quoted in Allen's thesis, University of Canterbury, 2008) and 4.88 (as quoted by Mock et al., Physical Review B 96, 245205, 2017), so hole barriers are probably too low. So these values are this method's, and aren't known to be a real contact's.", "properties": {}}, "notes": ["every interface is clean and at 0 K; the search lets the outer 3 to 4 Å of each crystal mix, which for a reactive metal can take up most or all of the contact, as that may be only 11 Å thick", "the search is short and can miss the lowest arrangement, and the barriers have no image lowering or band bending", "the k-mesh is shifted to leave out the zone's centre, so states at a band's very edge aren't sampled; a negative barrier means that the Fermi level lies in the band, and its size is rough", "in choosing the cells, any more or less O than a stoichiometric face has was priced at whichever end of the semiconductor's range of chemical potentials favours it least"], "caution": "Some of these results are doubtful; see the notes after them.", "electron_barrier_eV": 0.36, "hole_barrier_eV": 3.82, "hse06_band_gap_eV": 4.19, "interface_energy_J_per_m2": 1.04, "interface_energy_with_no_reservoir_J_per_m2": 1.06, "values_are": "means over the cells", "cells_without_a_result": 0, "barrier_standard_error_eV": 0.19, "barrier_standard_error_is": "from the 0.27 eV by which such a contact's cells usually scatter", "chemical_potentials_against_the_elements_eV": {"Ga": -2.61, "O": -1.74, "Au": -0.13, "Pb": -0.04}, "cells": [{"contact_face": "(100)", "contact_strains_percent": [0.2, -2.9], "area_angstrom2": 70.6, "formula": "Au10Ga64O96Pb34", "electron_barrier_eV": 0.4, "hole_barrier_eV": 3.79, "interface_energy_J_per_m2": 1.01, "k_mesh": [6, 2, 1], "largest_force_eV_per_angstrom": 0.07, "relaxation_settled": true, "thickest_mixed_layer_angstrom": 0.0, "contact_atoms": 44, "contact_atoms_over_3.6_angstrom_from_the_semiconductors": 36, "structure_from_the_learned_potential": {"lattice_angstrom": [[0.0, 5.808, 0.0], [-12.153, 0.0, 0.0], [4.334, -3.268, 43.26]], "species": ["Pb", "Au", "Pb", "Au", "Pb", "Pb", "Pb", "Pb", "Pb", "O", "O", "O", "O", "O", "O", "O", "O", "Ga", "Ga", "Ga", "Ga", "Ga", "Ga", "Ga", "Ga", "O", "O", "O", "O", "O", "O", "O", "O", "Ga", "Ga", "Ga", "Ga", "Ga", "Ga", "Ga", "Ga", "O", "O", "O", "O", "O", "O", "O", "O", "O", "O", "O", "O", "O", "O", "O", "O", "Ga", "Ga", "Ga", "Ga", "Ga", "Ga", "Ga", "Ga", "O", "O", "O", "O", "O", "O", "O", "O", "Ga", "Ga", "Ga", "Ga", "Ga", "Ga", "Ga", "Ga", "O", "O", "O", "O", "O", "O", "O", "O", "O", "O", "O", "O", "O", "O", "O", "O", "Ga", "Ga", "Ga", "Ga", "Ga", "Ga", "Ga", "Ga", "O", "O", "O", "O", "O", "O", "O", "O", "Ga", "Ga", "Ga", "Ga", "Ga", "Ga", "Ga", "Ga", "O", "O", "O", "O", "O", "O", "O", "O", "O", "O", "O", "O", "O", "O", "O", "O", "Ga", "Ga", "Ga", "Ga", "Ga", "Ga", "Ga", "Ga", "O", "O", "O", "O", "O", "O", "O", "O", "Ga", "Ga", "Ga", "Ga", "Ga", "Ga", "Ga", "Ga", "O", "O", "O", "O", "O", "O", "O", "O", "Pb", "Pb", "Pb", "Pb", "Pb", "Au", "Pb", "Au", "Pb", "Pb", "Pb", "Pb", "Pb", "Au", "Au", "Pb", "Pb", "Pb", "Pb", "Pb", "Pb", "Au", "Au", "Pb", "Pb", "Pb", "Pb", "Pb", "Pb", "Au", "Au", "Pb", "Pb", "Pb", "Pb"], "cartesian_positions_angstrom": [[-3.331, 1.483, -15.448], [-7.798, 2.956, -16.026], [-10.543, 4.463, -16.324], [-0.59, 6.233, -15.221], [-10.197, 1.616, -14.124], [-5.12, 4.415, -14.92], [-0.85, 3.41, -14.158], [-8.416, 4.598, -13.64], [-6.478, 1.494, -13.802], [-1.528, 1.688, -11.028], [-4.562, 1.683, -11.03], [-7.59, 1.684, -11.025], [-10.636, 1.656, -11.062], [-4.553, 4.212, -11.004], [-10.633, 4.19, -11.005], [-1.525, 4.21, -11.022], [-7.595, 4.22, -10.987], [-9.131, 2.924, -10.707], [-3.04, 2.944, -10.725], [-6.052, 2.959, -10.703], [-0.014, 2.934, -10.731], [-1.522, 0.049, -10.105], [-4.55, 0.049, -10.093], [-10.64, 0.029, -10.095], [-7.592, 0.059, -10.057], [-3.034, 0.061, -9.055], [-0.005, 0.057, -9.06], [-9.124, 0.066, -9.05], [-6.065, 0.065, -9.045], [-9.115, 2.906, -8.838], [-3.041, 2.911, -8.847], [-6.076, 2.914, -8.834], [0.001, 2.906, -8.852], [-7.596, 2.948, -7.791], [-10.64, 2.945, -7.8], [-4.552, 2.948, -7.795], [-1.519, 2.944, -7.809], [-3.035, 5.768, -7.063], [-0.004, 5.768, -7.064], [-9.119, 5.771, -7.056], [-6.072, 5.77, -7.054], [-7.597, 4.577, -6.996], [-10.636, 4.572, -6.998], [-4.554, 4.572, -6.987], [-1.517, 4.567, -6.997], [-7.596, 1.343, -6.891], [-10.636, 1.343, -6.891], [-4.555, 1.344, -6.89], [-1.517, 1.343, -6.894], [-3.036, 0.155, -5.068], [0.001, 0.155, -5.068], [-9.115, 0.155, -5.066], [-6.078, 0.156, -5.065], [-3.038, 2.77, -4.931], [0.0, 2.77, -4.931], [-9.115, 2.77, -4.931], [-6.076, 2.77, -4.931], [-1.519, 1.561, -4.864], [-10.634, 1.561, -4.864], [-7.596, 1.561, -4.864], [-4.557, 1.561, -4.864], [-3.038, 4.38, -4.054], [0.0, 4.38, -4.054], [-9.115, 4.38, -4.054], [-6.076, 4.38, -4.054], [-1.519, 4.423, -3.02], [-10.634, 4.423, -3.02], [-7.596, 4.423, -3.02], [-4.557, 4.423, -3.02], [-1.519, 1.426, -2.931], [-10.634, 1.426, -2.931], [-7.596, 1.426, -2.931], [-4.557, 1.426, -2.931], [0.0, 1.469, -1.897], [-9.115, 1.469, -1.897], [-6.076, 1.469, -1.897], [-3.038, 1.469, -1.897], [-1.519, 4.288, -1.087], [-10.634, 4.288, -1.087], [-7.596, 4.288, -1.087], [-4.557, 4.288, -1.087], [0.0, 3.079, -1.02], [-9.115, 3.079, -1.02], [-6.076, 3.079, -1.02], [-3.038, 3.079, -1.02], [0.0, 5.69, -0.913], [-9.115, 5.69, -0.913], [-6.076, 5.69, -0.913], [-3.038, 5.69, -0.913], [-1.519, 4.504, 0.913], [-10.634, 4.504, 0.913], [-7.596, 4.504, 0.913], [-4.557, 4.504, 0.913], [-1.519, 1.308, 1.02], [-10.634, 1.308, 1.02], [-7.596, 1.308, 1.02], [-4.557, 1.308, 1.02], [0.0, 0.099, 1.087], [-9.115, 0.099, 1.087], [-6.076, 0.099, 1.087], [-3.038, 0.099, 1.087], [-1.519, 2.918, 1.897], [-10.634, 2.918, 1.897], [-7.596, 2.918, 1.897], [-4.557, 2.918, 1.897], [0.0, 2.961, 2.931], [-9.115, 2.961, 2.931], [-6.076, 2.961, 2.931], [-3.038, 2.961, 2.931], [0.0, 5.772, 3.02], [-9.115, 5.772, 3.02], [-6.076, 5.772, 3.02], [-3.038, 5.772, 3.02], [-10.634, 0.006, 4.054], [-7.596, 0.006, 4.054], [-4.557, 0.006, 4.054], [-1.519, 0.006, 4.054], [0.0, 2.826, 4.864], [-9.115, 2.826, 4.864], [-6.076, 2.826, 4.864], [-3.038, 2.826, 4.864], [-10.634, 1.616, 4.931], [-7.596, 1.616, 4.931], [-4.557, 1.616, 4.931], [-1.519, 1.616, 4.931], [-10.634, 4.231, 5.067], [-7.594, 4.231, 5.066], [-4.557, 4.231, 5.066], [-1.521, 4.231, 5.068], [-3.039, 3.042, 6.891], [-6.073, 3.042, 6.89], [-0.003, 3.043, 6.89], [-9.114, 3.043, 6.888], [-3.039, 5.625, 7.0], [-6.072, 5.623, 6.997], [-0.006, 5.625, 6.996], [-9.116, 5.622, 6.994], [-7.595, 4.427, 7.054], [-10.64, 4.428, 7.058], [-1.522, 4.426, 7.064], [-4.555, 4.425, 7.06], [-6.07, 1.442, 7.802], [-3.036, 1.443, 7.807], [-0.006, 1.443, 7.804], [-9.113, 1.441, 7.796], [-7.593, 1.471, 8.838], [-1.522, 1.482, 8.854], [-4.554, 1.481, 8.854], [-10.634, 1.476, 8.836], [-7.591, 4.317, 9.041], [-10.648, 4.317, 9.046], [-1.526, 4.316, 9.06], [-4.549, 4.317, 9.058], [-9.12, 4.338, 10.062], [-0.006, 4.336, 10.101], [-6.074, 4.334, 10.083], [-3.036, 4.352, 10.104], [-7.592, 1.44, 10.71], [-1.508, 1.433, 10.733], [-4.557, 1.435, 10.728], [-10.654, 1.447, 10.711], [-9.114, 0.172, 10.99], [-3.035, 0.194, 11.004], [0.003, 0.174, 11.003], [-6.077, 0.168, 11.012], [-9.111, 2.711, 11.022], [-0.009, 2.701, 11.033], [-6.078, 2.704, 11.038], [-3.04, 2.726, 11.09], [-7.723, 4.186, 13.596], [-9.661, 1.143, 13.919], [-3.196, 2.912, 13.963], [-6.047, 1.176, 14.37], [-10.978, 4.098, 15.039], [-3.257, 5.762, 15.006], [-0.62, 1.177, 15.486], [-8.308, 2.652, 16.071], [-5.524, 4.09, 16.253], [-8.538, 5.599, 16.875], [-4.228, 1.238, 17.541], [-1.857, 4.023, 17.048], [-10.585, 2.54, 18.097], [-11.537, 5.46, 17.865], [-6.326, 5.483, 19.115], [-7.266, 2.571, 18.943], [-1.485, 1.135, 19.436], [-3.744, 4.131, 19.825], [-9.339, 5.686, 20.141], [-0.115, 3.993, 20.654], [-4.892, 1.331, 21.298], [-9.4, 2.748, 21.153], [-2.325, 5.66, 22.065], [-11.645, 1.081, 22.599], [-6.805, 4.241, 21.95], [-2.379, 2.799, 23.137], [-10.246, 4.043, 23.778], [-7.976, 1.25, 23.4], [-4.396, 5.463, 24.316], [-5.37, 2.559, 24.145], [-0.209, 2.599, 25.391], [-1.112, 5.475, 25.271], [-7.464, 4.216, 25.58], [-9.927, 1.106, 26.149], [-3.174, 2.676, 26.403]]}, "structure_relaxed_in_r2scan": {"lattice_angstrom": [[0.0, 5.808, 0.0], [-12.153, 0.0, 0.0], [4.485, -3.246, 43.299]], "species": ["Pb", "Au", "Pb", "Au", "Pb", "Pb", "Pb", "Pb", "Pb", "O", "O", "O", "O", "O", "O", "O", "O", "Ga", "Ga", "Ga", "Ga", "Ga", "Ga", "Ga", "Ga", "O", "O", "O", "O", "O", "O", "O", "O", "Ga", "Ga", "Ga", "Ga", "Ga", "Ga", "Ga", "Ga", "O", "O", "O", "O", "O", "O", "O", "O", "O", "O", "O", "O", "O", "O", "O", "O", "Ga", "Ga", "Ga", "Ga", "Ga", "Ga", "Ga", "Ga", "O", "O", "O", "O", "O", "O", "O", "O", "Ga", "Ga", "Ga", "Ga", "Ga", "Ga", "Ga", "Ga", "O", "O", "O", "O", "O", "O", "O", "O", "O", "O", "O", "O", "O", "O", "O", "O", "Ga", "Ga", "Ga", "Ga", "Ga", "Ga", "Ga", "Ga", "O", "O", "O", "O", "O", "O", "O", "O", "Ga", "Ga", "Ga", "Ga", "Ga", "Ga", "Ga", "Ga", "O", "O", "O", "O", "O", "O", "O", "O", "O", "O", "O", "O", "O", "O", "O", "O", "Ga", "Ga", "Ga", "Ga", "Ga", "Ga", "Ga", "Ga", "O", "O", "O", "O", "O", "O", "O", "O", "Ga", "Ga", "Ga", "Ga", "Ga", "Ga", "Ga", "Ga", "O", "O", "O", "O", "O", "O", "O", "O", "Pb", "Pb", "Pb", "Pb", "Pb", "Au", "Pb", "Au", "Pb", "Pb", "Pb", "Pb", "Pb", "Au", "Au", "Pb", "Pb", "Pb", "Pb", "Pb", "Pb", "Au", "Au", "Pb", "Pb", "Pb", "Pb", "Pb", "Pb", "Au", "Au", "Pb", "Pb", "Pb", "Pb"], "cartesian_positions_angstrom": [[-3.478, 1.593, -15.729], [-7.889, 2.904, -16.144], [-10.642, 4.499, -16.221], [-0.802, 6.239, -15.112], [-10.025, 1.599, -14.381], [-5.035, 4.525, -14.949], [-0.831, 3.246, -14.177], [-8.276, 4.597, -13.771], [-6.438, 1.594, -13.93], [-1.528, 1.686, -10.971], [-4.548, 1.681, -10.972], [-7.595, 1.68, -10.958], [-10.636, 1.67, -10.985], [-4.55, 4.204, -10.959], [-10.634, 4.199, -10.952], [-1.528, 4.204, -10.949], [-7.588, 4.213, -10.932], [-9.125, 2.93, -10.724], [-3.036, 2.94, -10.708], [-6.061, 2.945, -10.72], [-0.004, 2.937, -10.736], [-1.522, 0.047, -10.082], [-4.551, 0.042, -10.077], [-10.638, 0.038, -10.076], [-7.593, 0.051, -10.043], [-3.037, 0.057, -9.011], [-0.004, 0.057, -9.016], [-9.123, 0.059, -9.005], [-6.065, 0.06, -9.005], [-9.115, 2.915, -8.824], [-3.039, 2.918, -8.812], [-6.072, 2.919, -8.82], [0.001, 2.914, -8.83], [-7.595, 2.95, -7.804], [-10.635, 2.949, -7.805], [-4.557, 2.95, -7.792], [-1.514, 2.95, -7.802], [-3.035, 5.764, -7.06], [-0.0, 5.765, -7.061], [-9.117, 5.764, -7.055], [-6.073, 5.764, -7.054], [-7.594, 4.566, -6.953], [-10.635, 4.563, -6.95], [-4.555, 4.565, -6.941], [-1.516, 4.563, -6.948], [-7.595, 1.346, -6.866], [-10.635, 1.346, -6.865], [-4.556, 1.344, -6.86], [-1.516, 1.346, -6.865], [-3.037, 0.164, -5.035], [0.001, 0.164, -5.036], [-9.114, 0.164, -5.036], [-6.078, 0.164, -5.035], [-3.038, 2.77, -4.931], [0.0, 2.77, -4.931], [-9.115, 2.77, -4.931], [-6.076, 2.77, -4.931], [-1.519, 1.561, -4.864], [-10.634, 1.561, -4.864], [-7.596, 1.561, -4.864], [-4.557, 1.561, -4.864], [-3.038, 4.38, -4.054], [0.0, 4.38, -4.054], [-9.115, 4.38, -4.054], [-6.076, 4.38, -4.054], [-1.519, 4.423, -3.02], [-10.634, 4.423, -3.02], [-7.596, 4.423, -3.02], [-4.557, 4.423, -3.02], [-1.519, 1.426, -2.931], [-10.634, 1.426, -2.931], [-7.596, 1.426, -2.931], [-4.557, 1.426, -2.931], [0.0, 1.469, -1.897], [-9.115, 1.469, -1.897], [-6.076, 1.469, -1.897], [-3.038, 1.469, -1.897], [-1.519, 4.288, -1.087], [-10.634, 4.288, -1.087], [-7.596, 4.288, -1.087], [-4.557, 4.288, -1.087], [0.0, 3.079, -1.02], [-9.115, 3.079, -1.02], [-6.076, 3.079, -1.02], [-3.038, 3.079, -1.02], [0.0, 5.69, -0.913], [-9.115, 5.69, -0.913], [-6.076, 5.69, -0.913], [-3.038, 5.69, -0.913], [-1.519, 4.504, 0.913], [-10.634, 4.504, 0.913], [-7.596, 4.504, 0.913], [-4.557, 4.504, 0.913], [-1.519, 1.308, 1.02], [-10.634, 1.308, 1.02], [-7.596, 1.308, 1.02], [-4.557, 1.308, 1.02], [0.0, 0.099, 1.087], [-9.115, 0.099, 1.087], [-6.076, 0.099, 1.087], [-3.038, 0.099, 1.087], [-1.519, 2.918, 1.897], [-10.634, 2.918, 1.897], [-7.596, 2.918, 1.897], [-4.557, 2.918, 1.897], [0.0, 2.961, 2.931], [-9.115, 2.961, 2.931], [-6.076, 2.961, 2.931], [-3.038, 2.961, 2.931], [0.0, 5.772, 3.02], [-9.115, 5.772, 3.02], [-6.076, 5.772, 3.02], [-3.038, 5.772, 3.02], [-10.634, 0.006, 4.054], [-7.596, 0.006, 4.054], [-4.557, 0.006, 4.054], [-1.519, 0.006, 4.054], [0.0, 2.826, 4.864], [-9.115, 2.826, 4.864], [-6.076, 2.826, 4.864], [-3.038, 2.826, 4.864], [-10.634, 1.616, 4.931], [-7.596, 1.616, 4.931], [-4.557, 1.616, 4.931], [-1.519, 1.616, 4.931], [-10.632, 4.222, 5.036], [-7.596, 4.223, 5.036], [-4.556, 4.222, 5.034], [-1.517, 4.222, 5.036], [-3.037, 3.042, 6.863], [-6.073, 3.043, 6.861], [0.001, 3.042, 6.864], [-9.116, 3.042, 6.866], [-3.035, 5.63, 6.947], [-6.071, 5.632, 6.944], [0.001, 5.632, 6.948], [-9.115, 5.631, 6.954], [-7.593, 4.433, 7.054], [-10.635, 4.431, 7.058], [-1.516, 4.43, 7.06], [-4.554, 4.43, 7.058], [-6.071, 1.438, 7.796], [-3.036, 1.437, 7.797], [0.006, 1.438, 7.804], [-9.116, 1.439, 7.808], [-7.589, 1.47, 8.816], [-1.518, 1.474, 8.816], [-4.553, 1.472, 8.82], [-10.633, 1.471, 8.833], [-7.583, 4.328, 9.0], [-10.64, 4.328, 9.01], [-1.516, 4.329, 9.014], [-4.55, 4.329, 9.012], [-9.109, 4.345, 10.048], [-0.0, 4.339, 10.084], [-6.07, 4.34, 10.07], [-3.032, 4.349, 10.076], [-7.585, 1.448, 10.713], [-1.51, 1.437, 10.712], [-4.552, 1.437, 10.721], [-10.639, 1.45, 10.742], [-9.101, 0.181, 10.933], [-3.031, 0.19, 10.944], [-0.004, 0.179, 10.955], [-6.069, 0.178, 10.953], [-9.101, 2.713, 10.957], [-0.01, 2.703, 10.98], [-6.066, 2.702, 10.968], [-3.031, 2.711, 10.987], [-7.968, 4.22, 13.759], [-9.852, 1.213, 14.013], [-3.23, 2.897, 14.05], [-6.153, 1.175, 14.402], [-11.224, 4.192, 15.005], [-3.221, 5.88, 14.966], [-0.626, 1.283, 15.784], [-8.284, 2.544, 16.124], [-5.544, 4.102, 16.121], [-8.592, 5.501, 16.933], [-4.2, 1.178, 17.588], [-1.94, 4.1, 17.183], [-10.518, 2.523, 18.136], [-11.486, 5.352, 17.952], [-6.372, 5.48, 19.114], [-7.198, 2.619, 18.888], [-1.484, 1.139, 19.456], [-3.771, 4.151, 19.907], [-9.32, 5.644, 20.213], [-0.054, 4.016, 20.715], [-4.991, 1.288, 21.302], [-9.322, 2.737, 21.124], [-2.375, 5.644, 22.131], [-11.664, 1.107, 22.555], [-6.712, 4.202, 21.982], [-2.393, 2.744, 23.067], [-10.26, 4.032, 23.782], [-7.939, 1.259, 23.378], [-4.486, 5.506, 24.393], [-5.336, 2.564, 24.168], [-0.216, 2.476, 25.327], [-1.168, 5.437, 25.149], [-7.537, 4.141, 25.606], [-9.8, 1.162, 26.09], [-3.101, 2.611, 26.349]]}}, {"contact_face": "(100)", "contact_strains_percent": [1.6, -4.2], "area_angstrom2": 70.6, "formula": "Au10Ga64O96Pb35", "electron_barrier_eV": 0.33, "hole_barrier_eV": 3.86, "interface_energy_J_per_m2": 1.06, "k_mesh": [4, 2, 1], "largest_force_eV_per_angstrom": 0.065, "relaxation_settled": true, "thickest_mixed_layer_angstrom": 0.0, "contact_atoms": 45, "contact_atoms_over_3.6_angstrom_from_the_semiconductors": 38, "structure_from_the_learned_potential": {"lattice_angstrom": [[6.077, 0.0, 0.0], [0.0, 11.616, 0.0], [-1.68, -2.112, 43.67]], "species": ["Pb", "Au", "Pb", "Pb", "Au", "Pb", "Pb", "Pb", "Pb", "Pb", "O", "O", "O", "O", "O", "O", "O", "O", "Ga", "Ga", "Ga", "Ga", "Ga", "Ga", "Ga", "Ga", "O", "O", "O", "O", "O", "O", "O", "O", "Ga", "Ga", "Ga", "Ga", "Ga", "Ga", "Ga", "Ga", "O", "O", "O", "O", "O", "O", "O", "O", "O", "O", "O", "O", "O", "O", "O", "O", "Ga", "Ga", "Ga", "Ga", "Ga", "Ga", "Ga", "Ga", "O", "O", "O", "O", "O", "O", "O", "O", "Ga", "Ga", "Ga", "Ga", "Ga", "Ga", "Ga", "Ga", "O", "O", "O", "O", "O", "O", "O", "O", "O", "O", "O", "O", "O", "O", "O", "O", "Ga", "Ga", "Ga", "Ga", "Ga", "Ga", "Ga", "Ga", "O", "O", "O", "O", "O", "O", "O", "O", "Ga", "Ga", "Ga", "Ga", "Ga", "Ga", "Ga", "Ga", "O", "O", "O", "O", "O", "O", "O", "O", "O", "O", "O", "O", "O", "O", "O", "O", "Ga", "Ga", "Ga", "Ga", "Ga", "Ga", "Ga", "Ga", "O", "O", "O", "O", "O", "O", "O", "O", "Ga", "Ga", "Ga", "Ga", "Ga", "Ga", "Ga", "Ga", "O", "O", "O", "O", "O", "O", "O", "O", "Pb", "Pb", "Pb", "Pb", "Pb", "Pb", "Au", "Au", "Pb", "Pb", "Pb", "Pb", "Pb", "Pb", "Au", "Pb", "Au", "Pb", "Pb", "Pb", "Pb", "Pb", "Au", "Au", "Pb", "Pb", "Pb", "Pb", "Pb", "Pb", "Au", "Pb", "Au", "Pb", "Pb"], "cartesian_positions_angstrom": [[0.583, 4.908, -16.798], [3.526, 5.137, -16.045], [1.878, 1.023, -15.621], [-1.063, 7.879, -16.111], [0.607, 10.075, -14.992], [-1.149, 2.555, -14.98], [2.02, 7.481, -14.153], [3.892, 10.316, -13.983], [1.904, 3.975, -13.86], [-0.936, 5.726, -13.601], [1.517, 7.478, -11.062], [4.561, 7.483, -11.033], [4.55, 10.023, -11.047], [4.559, 1.679, -11.031], [1.518, 1.684, -11.018], [1.52, 10.006, -11.004], [4.558, 4.214, -11.0], [1.518, 4.206, -11.001], [3.043, 2.916, -10.708], [3.032, 8.747, -10.727], [0.002, 8.756, -10.737], [6.071, 2.919, -10.711], [4.558, 0.047, -10.096], [1.519, 0.04, -10.098], [4.558, 5.856, -10.059], [1.519, 5.857, -10.091], [3.04, 0.055, -9.06], [6.074, 0.054, -9.06], [3.031, 5.873, -9.045], [6.085, 5.873, -9.043], [3.039, 8.713, -8.854], [3.041, 2.914, -8.836], [-0.002, 8.715, -8.859], [-0.001, 2.913, -8.839], [1.517, 8.752, -7.81], [4.558, 8.751, -7.807], [1.519, 2.946, -7.796], [4.559, 2.947, -7.792], [6.076, 11.575, -7.062], [3.038, 11.575, -7.062], [3.036, 5.77, -7.053], [6.078, 5.77, -7.053], [4.558, 10.376, -7.001], [1.52, 4.57, -6.986], [1.519, 10.376, -7.002], [4.558, 4.574, -6.993], [1.519, 7.154, -6.892], [1.52, 1.341, -6.894], [4.558, 1.341, -6.892], [4.558, 7.152, -6.893], [0.0, 5.964, -5.065], [0.001, 0.155, -5.069], [3.039, 5.964, -5.066], [3.038, 0.155, -5.068], [0.0, 8.578, -4.931], [0.0, 2.77, -4.931], [3.038, 8.578, -4.931], [3.038, 2.77, -4.931], [1.519, 7.369, -4.864], [1.519, 1.561, -4.864], [4.557, 7.369, -4.864], [4.557, 1.561, -4.864], [0.0, 4.38, -4.054], [0.0, 10.188, -4.054], [3.038, 4.38, -4.054], [3.038, 10.188, -4.054], [1.519, 4.423, -3.02], [1.519, 10.231, -3.02], [4.557, 4.423, -3.02], [4.557, 10.231, -3.02], [1.519, 7.234, -2.931], [1.519, 1.426, -2.931], [4.557, 7.234, -2.931], [4.557, 1.426, -2.931], [3.038, 7.276, -1.897], [3.038, 1.469, -1.897], [0.0, 7.276, -1.897], [0.0, 1.469, -1.897], [1.519, 4.288, -1.087], [1.519, 10.096, -1.087], [4.557, 4.288, -1.087], [4.557, 10.096, -1.087], [3.038, 3.079, -1.02], [3.038, 8.886, -1.02], [0.0, 3.079, -1.02], [0.0, 8.886, -1.02], [3.038, 5.69, -0.913], [3.038, 11.498, -0.913], [0.0, 5.69, -0.913], [0.0, 11.498, -0.913], [1.519, 4.504, 0.913], [1.519, 10.312, 0.913], [4.557, 4.504, 0.913], [4.557, 10.312, 0.913], [1.519, 7.116, 1.02], [1.519, 1.308, 1.02], [4.557, 7.116, 1.02], [4.557, 1.308, 1.02], [3.038, 5.907, 1.087], [3.038, 0.099, 1.087], [0.0, 5.907, 1.087], [0.0, 0.099, 1.087], [1.519, 2.918, 1.897], [1.519, 8.726, 1.897], [4.557, 2.918, 1.897], [4.557, 8.726, 1.897], [3.038, 2.961, 2.931], [3.038, 8.769, 2.931], [0.0, 2.961, 2.931], [0.0, 8.769, 2.931], [3.038, 5.772, 3.02], [3.038, 11.58, 3.02], [0.0, 5.772, 3.02], [0.0, 11.58, 3.02], [4.557, 5.814, 4.054], [4.557, 0.006, 4.054], [1.519, 5.814, 4.054], [1.519, 0.006, 4.054], [3.038, 2.826, 4.864], [3.038, 8.634, 4.864], [0.0, 2.826, 4.864], [0.0, 8.634, 4.864], [4.557, 1.616, 4.931], [4.557, 7.424, 4.931], [1.519, 1.616, 4.931], [1.519, 7.424, 4.931], [4.558, 4.23, 5.065], [4.557, 10.04, 5.07], [1.519, 4.23, 5.066], [1.52, 10.04, 5.07], [6.076, 3.04, 6.894], [3.039, 3.04, 6.893], [3.038, 8.853, 6.893], [6.076, 8.852, 6.892], [3.037, 5.623, 6.992], [6.074, 5.624, 6.997], [3.039, 11.431, 7.012], [6.075, 11.434, 7.003], [4.555, 4.426, 7.053], [1.517, 4.426, 7.054], [4.558, 10.235, 7.062], [1.517, 10.236, 7.063], [3.038, 7.249, 7.797], [6.076, 7.251, 7.801], [3.042, 1.445, 7.813], [0.002, 1.443, 7.811], [4.555, 7.282, 8.843], [1.52, 7.285, 8.841], [1.521, 1.477, 8.855], [4.561, 1.48, 8.861], [4.554, 4.315, 9.044], [1.518, 4.316, 9.042], [4.562, 10.128, 9.058], [1.512, 10.128, 9.059], [3.037, 4.339, 10.081], [6.073, 4.332, 10.075], [3.038, 10.162, 10.081], [6.075, 10.15, 10.109], [4.556, 7.245, 10.716], [1.515, 7.249, 10.712], [4.558, 1.438, 10.74], [1.522, 1.431, 10.732], [6.075, 5.975, 10.999], [3.035, 5.988, 10.999], [3.041, 0.18, 11.011], [0.004, 0.179, 11.027], [6.07, 8.506, 11.039], [3.035, 8.526, 11.041], [3.031, 2.716, 11.055], [6.082, 2.715, 11.059], [1.488, 4.209, 13.417], [3.123, 9.248, 13.85], [0.338, 7.393, 14.123], [4.577, 2.447, 14.476], [0.14, 10.975, 14.6], [3.422, 6.146, 15.247], [1.575, 2.102, 15.318], [4.838, 8.611, 16.336], [3.18, -0.152, 16.311], [0.216, 4.761, 16.448], [1.674, 8.391, 17.129], [0.026, 1.263, 17.642], [3.226, 3.471, 17.536], [4.809, 9.995, 18.955], [1.837, 10.839, 18.95], [4.854, 6.688, 18.915], [1.848, 5.868, 18.849], [0.242, 3.561, 20.182], [3.422, 1.406, 20.217], [1.908, 8.337, 20.611], [3.21, 4.777, 21.356], [0.349, 0.004, 21.416], [4.889, 8.508, 21.535], [1.817, 2.332, 22.591], [0.134, 6.04, 22.479], [3.347, 10.831, 22.969], [4.881, 2.371, 23.504], [3.207, 7.306, 23.782], [0.27, 9.522, 24.076], [1.816, 4.217, 24.862], [4.826, 5.064, 24.92], [1.716, 0.88, 25.486], [4.804, 0.057, 25.593], [3.238, 9.331, 26.528], [0.462, 7.082, 26.343]]}, "structure_relaxed_in_r2scan": {"lattice_angstrom": [[6.077, 0.0, 0.0], [0.0, 11.616, 0.0], [-1.787, -2.014, 43.806]], "species": ["Pb", "Au", "Pb", "Pb", "Au", "Pb", "Pb", "Pb", "Pb", "Pb", "O", "O", "O", "O", "O", "O", "O", "O", "Ga", "Ga", "Ga", "Ga", "Ga", "Ga", "Ga", "Ga", "O", "O", "O", "O", "O", "O", "O", "O", "Ga", "Ga", "Ga", "Ga", "Ga", "Ga", "Ga", "Ga", "O", "O", "O", "O", "O", "O", "O", "O", "O", "O", "O", "O", "O", "O", "O", "O", "Ga", "Ga", "Ga", "Ga", "Ga", "Ga", "Ga", "Ga", "O", "O", "O", "O", "O", "O", "O", "O", "Ga", "Ga", "Ga", "Ga", "Ga", "Ga", "Ga", "Ga", "O", "O", "O", "O", "O", "O", "O", "O", "O", "O", "O", "O", "O", "O", "O", "O", "Ga", "Ga", "Ga", "Ga", "Ga", "Ga", "Ga", "Ga", "O", "O", "O", "O", "O", "O", "O", "O", "Ga", "Ga", "Ga", "Ga", "Ga", "Ga", "Ga", "Ga", "O", "O", "O", "O", "O", "O", "O", "O", "O", "O", "O", "O", "O", "O", "O", "O", "Ga", "Ga", "Ga", "Ga", "Ga", "Ga", "Ga", "Ga", "O", "O", "O", "O", "O", "O", "O", "O", "Ga", "Ga", "Ga", "Ga", "Ga", "Ga", "Ga", "Ga", "O", "O", "O", "O", "O", "O", "O", "O", "Pb", "Pb", "Pb", "Pb", "Pb", "Pb", "Au", "Au", "Pb", "Pb", "Pb", "Pb", "Pb", "Pb", "Au", "Pb", "Au", "Pb", "Pb", "Pb", "Pb", "Pb", "Au", "Au", "Pb", "Pb", "Pb", "Pb", "Pb", "Pb", "Au", "Pb", "Au", "Pb", "Pb"], "cartesian_positions_angstrom": [[0.524, 4.814, -16.902], [3.51, 5.025, -16.092], [1.86, 1.148, -15.795], [-0.991, 7.933, -16.184], [0.813, 10.101, -15.126], [-1.165, 2.517, -14.886], [2.056, 7.268, -14.384], [3.632, 10.277, -14.161], [1.864, 3.878, -13.897], [-0.946, 5.679, -13.724], [1.512, 7.494, -10.986], [4.566, 7.498, -10.966], [4.564, 10.022, -10.965], [4.561, 1.688, -10.979], [1.515, 1.691, -10.971], [1.518, 10.016, -10.954], [4.564, 4.213, -10.935], [1.508, 4.212, -10.922], [3.042, 2.937, -10.724], [3.038, 8.755, -10.741], [0.004, 8.763, -10.716], [6.073, 2.934, -10.697], [4.56, 0.05, -10.079], [1.52, 0.048, -10.083], [4.556, 5.864, -10.054], [1.515, 5.87, -10.064], [3.039, 0.063, -9.02], [6.078, 0.063, -9.017], [3.034, 5.877, -9.005], [6.076, 5.878, -8.999], [3.04, 8.727, -8.833], [3.04, 2.918, -8.82], [0.002, 8.729, -8.819], [-0.002, 2.916, -8.805], [1.524, 8.76, -7.804], [4.555, 8.758, -7.805], [1.523, 2.951, -7.796], [4.553, 2.952, -7.791], [6.077, 11.572, -7.062], [3.039, 11.574, -7.063], [3.036, 5.768, -7.053], [6.077, 5.766, -7.052], [4.557, 10.374, -6.956], [1.52, 4.566, -6.945], [1.522, 10.375, -6.955], [4.555, 4.568, -6.946], [1.521, 7.158, -6.862], [1.521, 1.345, -6.864], [4.556, 1.345, -6.862], [4.556, 7.156, -6.862], [-0.0, 5.972, -5.036], [0.0, 0.163, -5.039], [3.038, 5.972, -5.035], [3.038, 0.163, -5.037], [0.0, 8.578, -4.931], [0.0, 2.77, -4.931], [3.038, 8.578, -4.931], [3.038, 2.77, -4.931], [1.519, 7.369, -4.864], [1.519, 1.561, -4.864], [4.557, 7.369, -4.864], [4.557, 1.561, -4.864], [0.0, 4.38, -4.054], [0.0, 10.188, -4.054], [3.038, 4.38, -4.054], [3.038, 10.188, -4.054], [1.519, 4.423, -3.02], [1.519, 10.231, -3.02], [4.557, 4.423, -3.02], [4.557, 10.231, -3.02], [1.519, 7.234, -2.931], [1.519, 1.426, -2.931], [4.557, 7.234, -2.931], [4.557, 1.426, -2.931], [3.038, 7.276, -1.897], [3.038, 1.469, -1.897], [0.0, 7.276, -1.897], [0.0, 1.469, -1.897], [1.519, 4.288, -1.087], [1.519, 10.096, -1.087], [4.557, 4.288, -1.087], [4.557, 10.096, -1.087], [3.038, 3.079, -1.02], [3.038, 8.886, -1.02], [0.0, 3.079, -1.02], [0.0, 8.886, -1.02], [3.038, 5.69, -0.913], [3.038, 11.498, -0.913], [0.0, 5.69, -0.913], [0.0, 11.498, -0.913], [1.519, 4.504, 0.913], [1.519, 10.312, 0.913], [4.557, 4.504, 0.913], [4.557, 10.312, 0.913], [1.519, 7.116, 1.02], [1.519, 1.308, 1.02], [4.557, 7.116, 1.02], [4.557, 1.308, 1.02], [3.038, 5.907, 1.087], [3.038, 0.099, 1.087], [0.0, 5.907, 1.087], [0.0, 0.099, 1.087], [1.519, 2.918, 1.897], [1.519, 8.726, 1.897], [4.557, 2.918, 1.897], [4.557, 8.726, 1.897], [3.038, 2.961, 2.931], [3.038, 8.769, 2.931], [0.0, 2.961, 2.931], [0.0, 8.769, 2.931], [3.038, 5.772, 3.02], [3.038, 11.58, 3.02], [0.0, 5.772, 3.02], [0.0, 11.58, 3.02], [4.557, 5.814, 4.054], [4.557, 0.006, 4.054], [1.519, 5.814, 4.054], [1.519, 0.006, 4.054], [3.038, 2.826, 4.864], [3.038, 8.634, 4.864], [0.0, 2.826, 4.864], [0.0, 8.634, 4.864], [4.557, 1.616, 4.931], [4.557, 7.424, 4.931], [1.519, 1.616, 4.931], [1.519, 7.424, 4.931], [4.556, 4.222, 5.034], [4.556, 10.03, 5.034], [1.516, 4.222, 5.034], [1.517, 10.03, 5.034], [6.072, 3.04, 6.86], [3.035, 3.039, 6.86], [3.035, 8.853, 6.859], [6.073, 8.85, 6.86], [3.033, 5.628, 6.942], [6.071, 5.628, 6.946], [3.034, 11.437, 6.945], [6.072, 11.438, 6.943], [4.552, 4.429, 7.052], [1.515, 4.429, 7.052], [4.554, 10.238, 7.055], [1.514, 10.238, 7.055], [3.032, 7.245, 7.787], [6.07, 7.244, 7.793], [3.033, 1.436, 7.794], [-0.006, 1.435, 7.794], [4.548, 7.283, 8.807], [1.514, 7.281, 8.807], [1.513, 1.462, 8.814], [4.552, 1.461, 8.816], [4.548, 4.315, 9.002], [1.513, 4.316, 9.0], [4.552, 10.141, 9.009], [1.512, 10.141, 9.009], [3.03, 4.335, 10.061], [6.068, 4.329, 10.058], [3.032, 10.151, 10.065], [6.07, 10.148, 10.072], [4.548, 7.248, 10.706], [1.51, 7.249, 10.704], [4.546, 1.431, 10.715], [1.509, 1.423, 10.71], [6.061, 5.988, 10.91], [3.031, 5.99, 10.929], [3.029, 0.174, 10.959], [-0.007, 0.174, 10.96], [6.067, 8.509, 10.962], [3.029, 8.512, 10.962], [3.026, 2.693, 10.964], [6.065, 2.69, 10.967], [1.458, 4.206, 13.395], [3.194, 9.242, 14.061], [0.452, 7.366, 14.072], [4.268, 2.742, 14.621], [0.258, 10.777, 14.767], [3.448, 5.978, 15.195], [1.087, 2.087, 15.378], [5.02, 8.419, 16.363], [3.158, 0.082, 16.299], [0.338, 4.917, 16.4], [1.859, 8.356, 17.23], [0.266, 1.275, 17.989], [3.196, 3.559, 17.618], [4.888, 9.937, 18.826], [2.013, 10.79, 19.066], [4.95, 6.699, 18.994], [1.925, 5.85, 19.056], [0.315, 3.555, 20.38], [3.357, 1.509, 20.158], [2.048, 8.348, 20.681], [3.277, 4.837, 21.582], [0.264, -0.038, 21.424], [5.023, 8.505, 21.507], [1.883, 2.299, 22.632], [0.256, 6.056, 22.568], [3.289, 10.856, 22.9], [4.906, 2.322, 23.559], [3.365, 7.451, 23.908], [0.211, 9.518, 24.047], [1.796, 4.16, 24.978], [4.694, 5.002, 24.84], [1.745, 0.95, 25.501], [4.757, 0.056, 25.455], [3.222, 9.42, 26.651], [0.353, 7.055, 26.286]]}}], "notes_on_the_results": {"notes": ["the valence edge is the highest level on the k-mesh, without spin–orbit coupling, so the gap and the hole barrier may be a little over this method's converged values"]}, "run_times": ["structure search with the learned potential PET-MAD, 2 runs (204 to 205 atoms): 970 to 975 s each on 16 vCPUs (AMD EPYC).", "r²SCAN relaxation, 2 runs (204 to 205 atoms): 374 to 417 s each on 16 vCPUs (AMD EPYC).", "r²SCAN single point (204 atoms): 1,944 s on 16 vCPUs (AMD EPYC).", "r²SCAN single point (205 atoms): 176 s on 16 vCPUs (AMD EPYC)."]}